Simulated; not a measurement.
{"formula": "Cd2PbAs2", "space_group": "P-3m1", "property": "optical response and colour of a metal", "method": {"name": "r²SCAN+rVV10", "program": "dft", "known_error": "In our tests on 21 metals, its reflectance near 633 nm missed the measured one by 4 percentage points in the median, but by 19 to 28 in copper, TiN and AuAl₂, and in an earlier test by 38 in VN."}, "notes": ["The spectrum is that of independent particles, without local fields or spin–orbit coupling. The free electrons' damping isn't calculated, but taken as 0.1 eV. The transitions between bands are smeared by 0.1 eV, and their lifetimes, which would smooth peaks and dips, are left out.", "A reflectance is a flat surface's at normal incidence, and the colour is that of its mirror reflection in daylight. They and ε are means over polarisations. The film is free-standing and has that mean ε, and the sunlight is AM1.5G. The sphere is far smaller than the wavelength, and a value for a range is a mean over photon energy. The dip is the lowest clear local minimum from 390 to 750 nm, and its place is only rough."], "caution": "Some of these results are doubtful; see the notes after them.", "values": {"unscreened_plasma_energy_of_free_electrons_eV": null, "polarisation_of_plasmon_and_onset": "none, as they are those of the mean ε", "lowest_plasmon_eV": null, "interband_onset_eV": 0.52, "reflectance_percent": {"450 nm": 62, "550 nm": 58, "633 nm": 54, "650 nm": 55}, "permittivity_at_633_nm": {"ε1": 13, "ε2": 24}, "dip_in_reflectance": {"wavelength_nm": 610, "reflectance_percent": 53}, "interband_ε2": {"0.5 eV": 0.91, "0.75 eV": 4.9, "1 eV": 8.9, "1.25 eV": 19, "1.5 eV": 37, "2 eV": 23, "3 eV": 24, "5 eV": 5.7}, "colour_CIELAB": {"L*": 80, "a*": -3, "b*": -5, "C*": 6}, "sunlight_absorbed_by_an_opaque_piece_percent": 43, "daylight_through_a_10_nm_film_percent": 13, "width_of_hyperbolic_range_eV": 0.0, "absorption_of_a_small_sphere_in_water_um2_per_um3": {"400 to 700 nm": 8.0, "700 to 1350 nm": 1.7}, "mean_interband_ε2_from_800_to_2500_nm": 14}, "structure": {"cell": {"a": 4.449, "c": 7.285}, "sites": [["Cd", "2d", "1/3", "2/3", 0.3676], ["Pb", "1a", 0, 0, 0], ["As", "2d", "1/3", "2/3", 0.7568]], "relaxed_in": "r²SCAN+rVV10", "starting_structure": "a guess, made by putting other elements into another crystal's structure, and relaxing or resizing it with learned potentials"}, "ground_state": {"method": "r²SCAN+rVV10", "program": "dft", "energy_above_hull_meV_per_atom": 0, "magnetic_order": "none"}, "notes_on_the_results": {"notes": ["In this method it is a semimetal, whose few free carriers depend on how the Fermi level is smeared. Their plasma energy comes out about 0.4 eV (0.4 across c and 0.1 along c), which is too rough to count as a value, and the plasmon gets none either.", "Up to 8 eV, the mean ε₂ of the transitions between bands has local peaks of 39 at 1.6 eV, 40 at 2.4 eV and 7.8 at 5.5 eV. It first reaches 1 at 0.52 eV.", "At 633 nm, depending on the polarisation, it reflects 55% across c and 51% along c, a contrast of 3 points by the unrounded values.", "Between 0.5 and 5 eV, a small sphere of it in water absorbs with its most prominent peak at 4.56 eV, where its cross-section for each volume is 92 μm² per μm³ and ε is −3.0 + 5.2i for the polarisation that absorbs most. The sphere's plasmon needs ε₁ near −3.5 and a small ε₂.", "The remaining notes are on the crystal's structure and ground state.", "The ground state's bands, in r²SCAN+rVV10, touch or overlap only slightly, and that functional can close a real gap."]}, "run_times": {"this_property": ["r²SCAN+rVV10 single point with independent-particle optics (5 atoms, 576 k-points, 78 bands, k·p interpolation between the k-points): 45 s on 4 vCPUs (Intel Xeon)."]}}